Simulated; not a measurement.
{"formula": "Ca3MoO6", "space_group": "P2_1/c", "property": "Seebeck coefficient against doping and temperature", "of": {"carriers": "electrons"}, "method": {"name": "Boltzmann equation at a constant relaxation time, on HSE06's bands with spin–orbit coupling, as our own script fitted them to its levels and r²SCAN's", "program": "The DFT code and BoltzTraP2 26.3.1", "known_error": "In our only tests with gaps over 1 eV in r²SCAN, on three oxides and TiCoSb, whose gaps reach 2.2 eV, it fell short of all 14 measured coefficients, typically by a third."}, "notes": ["BoltzTraP2 interpolated the bands from 200 k-points that symmetry leaves distinct, and misses further points near the edges by about 2 meV.", "Each mass is that of one parabolic band with as many electrons and the same conductivity or Seebeck coefficient.", "The values without an axis are for grains of all orientations side by side. In so low a symmetry the axes are the conductivity's principal ones, which are found anew at each doping and temperature.", "While one sign of carrier conducts, the coefficient depends on how the relaxation time changes with energy, and not on its length. The second set of values has scattering in proportion to the density of states, which in doped crystals missed measurements by more, nearly always falling short, and sometimes had the wrong sign.", "Doping only moves the Fermi level in the static crystal's bands, which is crude at 10²¹ per cm³. Phonon drag and polarons are left out, and whether the crystal can be so doped or so heated isn't calculated.", "The remaining notes are on the crystal's structure and ground state.", "The gap in r²SCAN is typically 20 to 30% too narrow, by our tests."], "caution": "Some of these results are doubtful; see the notes after them.", "values": {"net_doping_per_cm3": [1e+18, 1e+19, 1e+20, 1e+21], "seebeck_coefficient_microvolt_per_K": {"300 K": [-556, -361, -193, -92], "600 K": [-703, -505, -314, -151], "900 K": [-768, -570, -373, -187]}, "seebeck_coefficient_with_scattering_by_density_of_states_microvolt_per_K": {"300 K": [-463, -268, -93, -17], "600 K": [-583, -385, -195, -53], "900 K": [-661, -463, -268, -96]}, "seebeck_coefficient_by_axis_microvolt_per_K": {"best conducting": {"300 K": [-548, -353, -183, -87], "600 K": [-694, -497, -307, -150], "900 K": [-766, -568, -371, -189]}, "second": {"300 K": [-551, -356, -186, -101], "600 K": [-701, -504, -315, -158], "900 K": [-774, -575, -379, -191]}, "third": {"300 K": [-579, -385, -221, -86], "600 K": [-717, -519, -323, -142], "900 K": [-764, -565, -368, -180]}}, "conductivity_over_relaxation_time_1e18_per_ohm_m_s": {"300 K": [0.021, 0.2, 1.9, 15], "600 K": [0.015, 0.15, 1.5, 12], "900 K": [0.011, 0.11, 1.1, 9.7]}, "conductivity_over_relaxation_time_by_axis_1e18_per_ohm_m_s": {"best conducting": {"300 K": [0.026, 0.26, 2.4, 16], "600 K": [0.018, 0.18, 1.7, 14], "900 K": [0.013, 0.13, 1.3, 11]}, "second": {"300 K": [0.022, 0.22, 2.1, 16], "600 K": [0.016, 0.16, 1.5, 13], "900 K": [0.012, 0.12, 1.2, 10]}, "third": {"300 K": [0.014, 0.14, 1.4, 13], "600 K": [0.013, 0.13, 1.2, 10], "900 K": [0.0094, 0.094, 0.92, 7.9]}}, "fermi_level_above_the_conduction_band_bottom_eV": {"300 K": [-0.1, -0.04, 0.04, 0.15], "600 K": [-0.27, -0.15, -0.03, 0.12], "900 K": [-0.49, -0.31, -0.13, 0.07]}, "conductivity_mass_in_electron_masses": {"300 K": [1.4, 1.4, 1.5, 1.9], "600 K": [1.8, 1.8, 1.9, 2.3], "900 K": [2.5, 2.5, 2.5, 2.9]}, "seebeck_mass_in_electron_masses": {"300 K": [1.6, 1.7, 1.9, 3.2], "600 K": [2.5, 2.5, 2.6, 3.1], "900 K": [2.8, 2.8, 2.8, 2.9]}, "highest_power_factor_over_relaxation_time_1e10_W_per_m_K2_s": {"300 K": 13, "600 K": 28, "900 K": 34}, "doping_at_that_power_factor_per_cm3": {"300 K": 9e+20, "600 K": 1e+21, "900 K": 1e+21}, "seebeck_coefficient_at_that_power_factor_microvolt_per_K": {"300 K": -96, "600 K": -151, "900 K": -187}, "with_a_coefficient_of_at_least_100_microvolt_per_K": {"highest_power_factor_over_relaxation_time_1e10_W_per_m_K2_s": {"300 K": 13}, "doping_at_that_power_factor_per_cm3": {"300 K": 8e+20}, "seebeck_coefficient_at_that_power_factor_microvolt_per_K": {"300 K": -101}}, "gap_of_these_bands_eV": 3.79}, "structure": {"cell": {"a": 5.513, "b": 5.811, "c": 9.677, "beta": 124.51}, "sites": [["Ca", "2a", 0, 0, 0], ["Ca", "4e", 0.2262, 0.0601, 0.7433], ["Mo", "2d", 0.5, 0, 0.5], ["O", "4e", 0.1657, 0.1753, 0.4492], ["O", "4e", 0.2607, 0.725, 0.4279], ["O", "4e", 0.3914, 0.054, 0.2753]], "relaxed_in": "r²SCAN", "starting_structure": "a calculated one from the Alexandria database"}, "ground_state": {"method": "r²SCAN", "program": "dft", "energy_above_hull_meV_per_atom": 8, "magnetic_order": "none"}, "notes_on_the_results": {"notes": ["The bands are r²SCAN's, corrected by a fit to HSE06's own levels at 38 k-points. Near the edges the fit misses a point that is left out of it by about 4 meV, on average.", "The bands have a gap of 3.79 eV, against a gap of 2.77 eV in r²SCAN with spin–orbit coupling.", "Within 0.3 eV of their bottom, the conduction bands have minima at Γ (one valley), at the zone-boundary point k = (0.5, 0.5, −0.5) (one valley, 0.07 eV higher), at the zone-boundary point k = (0.5, 0.5, −0.5) (one valley, 0.11 eV higher), at Γ (one valley, 0.20 eV higher) and further off at other points. Here k is in the reciprocal axes of the conventional cell. Valleys with a barrier of under 15 meV between them count as one.", "The highest power factor is sought among the dopings of 10¹⁷ to 10²¹ per cm³ that give the coefficient the carriers' own sign, and leave the Fermi level within 0.5 eV of the gap. At 600 and 900 K it is still rising at one of those limits. At 300 K its coefficient is under 100 μV/K in size, so the carriers' own conduction of heat would leave a poor thermoelectric.", "The remaining notes are on the crystal's structure and ground state.", "The crystal lies 8 meV per atom above another structure of this formula, one from Alexandria in space group R-3."]}, "run_times": {"this_property": ["r²SCAN+SOC single point with band energies, 5 runs (20 atoms, 36 k-points): from 15 s (bands at 8 k-points) to 45 s (bands at 67 k-points) on 16 vCPUs (AMD EPYC), summing to 3.0 min.", "Gaussian-process model of a hybrid's correction to the bands, 3 runs: 2 s each on 4 vCPUs (AMD EPYC), summing to 6 s.", "HSE06+SOC single point with band energies, 3 runs (20 atoms, 18 k-points, light settings): from 1.9 min (bands at 9 k-points) to 2.7 min (bands at 12 k-points) on 16 vCPUs (AMD EPYC), summing to 6.5 min.", "BoltzTraP2, band interpolation and Boltzmann transport (20 atoms, 22 bands, 200 irreducible k-points): 6 s on 4 vCPUs (AMD EPYC).", "BoltzTraP2, band interpolation and search for valleys (20 atoms, 22 bands, 200 irreducible k-points): 2 s on 4 vCPUs (AMD EPYC).", "Together these used 2.5 vCPU-hours."]}}